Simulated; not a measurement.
{"formula": "CsOs2O6", "space_group": "Fd-3m", "property": "relaxed structure and ground state", "method": {"name": "PBE", "program": "dft", "in_general": "The crystal is relaxed with density functional theory in a plane-wave PAW code, using PBE, a GGA functional, with spin. DFT starts from a learned potential's guess (PET-MAD or PET-OMat) where that lies near the starting structure, and from the starting structure too where the guess goes far. A few collinear magnetic orders are tried wherever a moment survives, and the relaxation keeps the starting symmetry unless such an order lowers it. All this is at 0 K, for perfectly ordered crystals, without zero-point energy, spin–orbit coupling, a Hubbard U or long-range dispersion forces."}, "values": {"volume_Å3_per_atom": 14.93, "density_g_per_cm3": 7.53, "formation_energy_eV_per_atom": -1.241, "band_gap_eV": 0.0, "magnetic_order": "none"}, "structure": {"origin_choice": 2, "cell": {"a": 10.243}, "sites": [["Cs", "8a", 0.125, 0.125, 0.125], ["Os", "16d", 0.5, 0.5, 0.5], ["O", "48f", 0.4366, 0.125, 0.125]], "relaxed_in": "PBE", "starting_structure": "a calculated one from the Materials Project", "before_relaxation": {"space_group": "Fd-3m", "origin_choice": 2, "cell": {"a": 10.191}, "sites": [["Cs", "8a", 0.125, 0.125, 0.125], ["Os", "16d", 0.5, 0.5, 0.5], ["O", "48f", 0.436, 0.125, 0.125]]}}, "notes_on_the_results": {"notes": ["Relaxed CsOs₂O₆: space group Fd-3m, 18 atoms in the primitive cell, 14.93 Å³ per atom, 7.53 g/cm³", "Neighbours: Cs has 18 O (6 at 3.19 and 12 at 3.68 Å). Os has 6 O at 1.92 Å [OsO₆ octahedron]. O has 2 Os at 1.92 Å (141° apart) and 3 Cs (1 at 3.19 and 2 at 3.68 Å). The shortest Os–Os distance is 3.62 Å.", "Formation energy: −1.241 eV per atom, from bcc Cs (space group Im-3m), hcp Os (space group P6_3/mmc) and O₂ molecules.", "Magnetism: no moments. No lower state came from starting with parallel or opposed spins.", "Band gap (PBE): none, so it is a metal. The density of states at the Fermi level, averaged over about 0.1 eV, is 0.31 per eV per atom."]}, "run_times": {"this_calculation": ["PBE single point, 9 runs: from 4 s (18 atoms, 4×4×4 k-mesh, light settings) to 19 s (18 atoms, 4×4×4 k-mesh, spin-polarised) on 4 vCPUs, summing to 1.7 min.", "PBE relaxation (18 atoms, 6×6×6 k-mesh, 5 steps): 33 s on 4 vCPUs (Intel Xeon).", "PBE single point with band energies (18 atoms, 6×6×6 k-mesh, bands at 47 k-points): 20 s on 4 vCPUs (Intel Xeon).", "Together these used 10 vCPU-minutes."]}}